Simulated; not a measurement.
{"formula": "In2Te3", "space_group": "Cc", "property": "band gap under pressure", "method": {"name": "r²SCAN+rVV10, from cells of slightly less and more volume with the shape and atoms relaxed, at 0 K", "program": "dft", "known_error": "In our tests of r²SCAN on nine mostly stiff crystals without moments, the gap's dE/d ln V was on average 1.0 eV from the measured one and its dE/dP 7 meV per GPa, though a soft crystal's error per GPa can be many times that."}, "notes": ["The slopes leave out spin–orbit coupling, which can change them.", "The remaining notes are on the crystal's structure and ground state.", "Without spin–orbit coupling, a narrow gap in r²SCAN+rVV10 of a compound of Sb, Te, Hg or Tl can be too wide as well as too narrow.", "With spin–orbit coupling a gap in r²SCAN+rVV10 is usually too narrow, so it needn't be nearer the real one than the gap without."], "caution": "Some of these results are doubtful; see the notes after them.", "structure": {"cell": {"a": 13.137, "b": 7.614, "c": 8.373, "beta": 120.33}, "sites": [["In", "4a", 0, 0.0663, 0], ["In", "4a", 0.1612, 0.4068, 0.4978], ["Te", "4a", 0.0127, 0.4236, 0.1094], ["Te", "4a", 0.2194, 0.0806, 0.6531], ["Te", "4a", 0.3605, 0.3752, 0.1109]], "relaxed_in": "r²SCAN+rVV10", "starting_structure": "a calculated one from the Open Quantum Materials Database"}, "values": {"gap_slope_with_pressure_meV_per_GPa": 35.1, "gap_slope_with_log_volume_eV": -0.84, "least_direct_gap_slope_with_log_volume_eV": -0.84, "hydrostatic_bulk_modulus_GPa": 24.0}, "ground_state": {"method": "r²SCAN+rVV10", "program": "dft", "energy_above_hull_meV_per_atom": 7, "band_gap_eV": 0.87, "band_gap_with_spin_orbit_eV": 0.72, "magnetic_order": "none"}, "notes_on_the_results": {"notes": ["With 2% less and more volume (steps of 0.02 in ln V), and the shape and atoms relaxed, the pressure changes by +0.51 and −0.45 GPa, which is a bulk modulus of 24.0 GPa. Each 1% of volume changes a by 0.41%, b by 0.34% and c by 0.30%, and the angles too.", "The r²SCAN+rVV10 gap changes by +18 meV when squeezed and by −16 meV when stretched, so dE/d ln V is −0.84 eV and dE/dP is 35.1 meV per GPa.", "The gap stays direct, so the least direct gap has nearly the same slope.", "A slope of under 1 eV in the volume is within the method's error, so even its sign is unsure.", "The remaining notes are on the crystal's structure and ground state.", "The crystal lies 7 meV per atom above another structure of this formula, one from our own calculations in space group Cc too but with its atoms arranged differently."]}, "run_times": {"this_property": ["r²SCAN+rVV10 relaxation in a fixed cell, 7 runs (10 atoms, 5×5×5 k-mesh): from 16 s (1 step) to 47 s (5 steps) on 16 vCPUs (AMD EPYC), summing to 4.0 min.", "r²SCAN+rVV10 single point with band energies, 3 runs (10 atoms, bands at 47 k-points): from 13 s (4×4×4 k-mesh) to 15 s (64 k-points) on 16 vCPUs (AMD EPYC), summing to 41 s.", "Together these used 74 vCPU-minutes."]}}